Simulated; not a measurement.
{"formula": "Zr3RhPt2Zn2Al", "space_group": "Amm2", "property": "orbital make-up of the electronic states", "method": {"name": "r²SCAN, with Löwdin's projections of the states", "program": "our DFT code", "known_error": "In our tests on 61 crystals, our DFT code and VASP agreed within 0.05 eV on a centre and 1 point on a share nine times in ten, but another choice of orbitals often changes a share by 10 to 60% of itself, and typically moves a centre by 0.1 eV, or by 0.3 for an early metal's d and 0.7 for a metal's p."}, "notes": ["Our DFT code projects the states on free atoms' orbitals, made orthogonal by Löwdin's method, and our own script averages over energy, so counts and shares are approximate.", "A shell's centre is the mean energy of the middle 80% of its filled states, over all its element's atoms, and its marks are the means around their 10% and 90% points. Its count includes its share of the bonds, so a formally empty shell has one too.", "In our tests against measurement (in arXiv:1505.05245 and arXiv:2007.11150), r²SCAN put the d states of Zn and Cd 1.6 to 3.2 eV too high.", "Energies are from the Fermi level, and states are counted down to −12 eV, or −17 for Zr 4d, Zn 3d and Al 3p. A shell may have gaps between its marks, so its centre is a mean and needn't be a level. Weight in a distant band can pull a mark far out, and the centre too.", "Densities of states are of both spins, and are converged to about 5%, except beside narrow peaks and in dips. Those at the Fermi level are averaged over about 0.1 eV, so beside a steep edge they take in its tail.", "The rest of the states lies in shells that aren't named, such as most elements' outer s, or in no orbital, as between the atoms. Most metals' empty p shells aren't projected on, so their neighbours' counts and shares take in part of that weight.", "These states are calculated without spin–orbit coupling, which would split Pt 5d."], "structure": {"cell": {"a": 3.519, "b": 12.474, "c": 7.094}, "sites": [["Zr", "2a", 0, 0, 0], ["Zr", "4d", 0, 0.2013, 0.4136], ["Rh", "2a", 0, 0, 0.6027], ["Pt", "4e", 0.5, 0.1635, 0.1142], ["Zn", "4e", 0.5, 0.1328, 0.7395], ["Al", "2b", 0.5, 0, 0.3544]], "relaxed_in": "r²SCAN", "starting_structure": "a calculated one from the Open Quantum Materials Database"}, "values": {"filled_shells": {"Zr 4d": {"electrons_per_atom": 3.1, "centre_eV": -2.57, "lower_mark_eV": -5.7, "upper_mark_eV": -0.3}, "Rh 4d": {"electrons_per_atom": 8.6, "centre_eV": -2.71, "lower_mark_eV": -4.4, "upper_mark_eV": -1.3}, "Pt 5d": {"electrons_per_atom": 8.9, "centre_eV": -4.16, "lower_mark_eV": -5.4, "upper_mark_eV": -2.8}, "Zn 3d": {"electrons_per_atom": 9.9, "centre_eV": -7.24, "lower_mark_eV": -7.4, "upper_mark_eV": -6.8}, "Al 3p": {"electrons_per_atom": 2.4, "centre_eV": -3.14, "lower_mark_eV": -6.2, "upper_mark_eV": -0.4}}, "states_at_the_fermi_level_per_eV_per_atom": 0.57, "mean_states_per_eV_per_atom_in_ranges_from_the_fermi_level": {"−1.5 to 0 eV": 0.57, "−0.3 to 0 eV": 0.64, "0 to 0.3 eV": 0.61, "0 to 1.5 eV": 0.54}, "shares_at_the_fermi_level_percent": {"Zr 4d": 50, "Al 3p": 9, "Rh 4d": 8, "Pt 5d": 7, "the rest": 25}, "states_at_the_fermi_level_per_eV_per_atom_of_its_element": {"Zr 4d": 0.86, "Rh 4d": 0.44, "Pt 5d": 0.17, "Zn 3d": 0.011, "Al 3p": 0.49}}, "ground_state": {"method": "r²SCAN", "program": "our DFT code", "energy_above_hull_meV_per_atom": 24, "magnetic_order": "none"}, "notes_on_the_results": {"notes": ["Within 1.5 eV of the Fermi level the density of states, per eV and atom and averaged over about 0.1 eV, is highest (0.80) at −0.35 eV. It stays above half of that from −1.38 to +0.47 eV. Within 1.5 eV of the Fermi level it is lowest (0.24) at the lower end of that range."]}, "run_times": {"this_property": ["Our DFT code, r²SCAN single point with density of states (9 atoms, 360 k-points, 2,299-point k-mesh for the density of states): 42 s on 16 vCPUs (AMD EPYC)."]}}